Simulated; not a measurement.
{"formula": "CuAl2Si2O7F2", "space_group": "Pnma", "property": "magnetic ground state among collinear orders", "method": {"name": "r²SCAN+U (U = 3 eV on Cu)", "program": "dft", "known_error": "It can choose the wrong order, or give one to a crystal that really has none, and on three antiferromagnets of divalent Cu in our tests, r²SCAN with a U made the strongest coupling 1.3 to 1.9 times the measured one. Its competing phases and elements may have used one too. Put on one zero, their energies agreed within 0.13 meV per atom in nine of ten, but about one magnetic run in fifty ended in another state."}, "notes": ["The moments are spins alone, and a site's is that within a sphere whose radius is about 0.4 of its atom's shortest bond.", "A label such as O3 counts that element's sites, in the structure's order.", "In our tests on ten oxides and oxychlorides of divalent Cu, the gap in r²SCAN with a U missed measured ones by 0.4 eV on average, and was from 1.0 too narrow to 0.4 too wide."], "caution": "Some of these results are doubtful; see the notes after them.", "values": {"magnetic_order": "antiferromagnetic", "kind_of_order_is_decided_in_this_method": true, "net_moment_μB_per_formula_unit": 0.0, "site_moments_μB": {"Cu": [0.74, -0.74], "O3": [0.05, -0.05], "O4": [0.05, -0.05]}, "list_of_orders": [{"order": "spins opposed in all of the Cu–Cu pairs at 4.57 Å, all at 4.76 Å and half at 7.58 Å", "energy_meV_per_magnetic_atom": -1.8}, {"order": "the ground state's order (spins opposed in all of the Cu–Cu pairs at 4.57 Å, none at 4.76 Å and all at 7.58 Å)", "energy_meV_per_magnetic_atom": -1.8}, {"order": "spins opposed in all of the Cu–Cu pairs at 4.57 Å, none at 4.76 Å and half at 7.58 Å", "energy_meV_per_magnetic_atom": -1.8}, {"order": "spins opposed in all of the Cu–Cu pairs at 4.57 Å, none at 4.76 Å and none at 7.58 Å", "energy_meV_per_magnetic_atom": -1.8}, {"order": "parallel spins", "energy_meV_per_magnetic_atom": 0}]}, "structure": {"cell": {"a": 8.867, "b": 14.062, "c": 4.756}, "sites": [["Cu", "4c", 0.1432, 0.25, 0.1346], ["Al", "8d", 0.1312, 0.0497, 0.0957], ["Si", "8d", 0.0618, 0.6463, 0.4043], ["O", "4c", 0.4753, 0.25, 0.7564], ["O", "8d", 0.0134, 0.5582, 0.1999], ["O", "8d", 0.0339, 0.1436, 0.3042], ["O", "8d", 0.2427, 0.6463, 0.4659], ["F", "8d", 0.2463, 0.5317, 0.8953]], "relaxed_in": "r²SCAN+U (U = 3 eV on Cu)", "starting_structure": "a calculated one from the Materials Project"}, "ground_state": {"method": "r²SCAN+U", "program": "dft", "energy_above_hull_meV_per_atom": 0}, "notes_on_the_results": {"notes": ["By their coarse meshes of k-points, the list's energies can be several meV off.", "Spins are opposed in all of the Cu–Cu pairs at 4.57 Å and in none at 4.76 Å. The spins form alternating (011) layers, 1.0 to 3.5 Å apart.", "This is the lowest state found from 15 collinear starts. The list's distances and energies, per Cu, are from rougher runs with fewer k-points, on the structure relaxed from parallel spins. With the full k-points, and relaxed only where that promised a gain, this state lies 1.8 meV per Cu below parallel spins. Relaxing this order promised next to no gain, so its structure is the one to which the parallel start relaxed. The list leaves out further states, from −0.9 up.", "The electrons with a U may settle in several states, and this is the lowest that a search found in this cell."]}}